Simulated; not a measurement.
{"formula": "Bi5Fe2O12", "space_group": "C2/m", "property": "surface energy and work function", "of": {"face": "(1 1 -1)", "termination": "Bi, with 3 O at 0.17 Å beneath it as cut"}, "method": {"name": "r²SCAN on a slab", "program": "dft", "known_error": "In our r²SCAN tests on four faces of Fe and Ni, work functions were 0.25 to 1.0 eV too low, and Fe's mean surface energy matched measurement; other magnets' are untested."}, "notes": ["The slab was started in the crystal's magnetic order, and no other was tried at the face.", "The surface stress is rough: in our test on one face of a metal, it went from 0.8 to 1.9 N/m with the mesh and the thickness.", "The moments are sizes, for each element's outermost atoms, however deep those lie. Each is within a sphere whose radius is about 0.4 of its atom's shortest bond, so a change in that bond at the face changes the value by that alone.", "The cut breaks 10.5 Bi–O (2.34 to 2.51 Å) and 3.5 Fe–O (1.97 Å) bonds per nm², for the two new faces together.", "The slab's atoms weren't shaken in DFT, so any distortion that orders the orbitals at the face may have been missed. In our tests with a U on six faces whose ions have a choice of orbitals, shaking lowered two surface energies, by 12 and 23%.", "The slab is bare and stoichiometric. A learned potential (PET-OMat) chose its cut and starting positions, from which r²SCAN relaxed it. A reconstruction may have been missed, and no other thickness was tried.", "The values leave out spin–orbit coupling.", "The remaining notes are on the crystal's structure and ground state.", "Without a U, r²SCAN can turn an insulating oxide or halide with moments into a metal.", "r²SCAN can give a metal moments that are too large, or that the real one lacks, and can choose the wrong order."], "caution": "Some of these results are doubtful; see the notes after them.", "structure": {"cell": {"a": 12.41, "b": 6.103, "c": 7.129, "beta": 105.57}, "sites": [["Bi", "2a", 0, 0, 0], ["Bi", "4i", 0.3127, 0, 0.6608], ["Bi", "4i", 0.3232, 0, 0.1478], ["Fe", "4h", 0, 0.2343, 0.5], ["O", "4i", 0.0004, 0, 0.3096], ["O", "4i", 0.4989, 0, 0.6838], ["O", "8j", 0.1308, 0.2385, 0.0586], ["O", "8j", 0.1569, 0.2665, 0.5754]], "relaxed_in": "r²SCAN", "starting_structure": "a calculated one from the Alexandria database", "slab": {"atoms": 114, "thickness_A": 13.6, "surface_cell": {"a": 8.65, "b": 13.83, "gamma": 106.8}}}, "values": {"surface_energy_J_per_m2": 0.29, "work_function_eV": 4.81, "tensile_surface_stress_averaged_over_directions_N_per_m": 2.3, "outer_atoms_move_out_from_slab_middle_A": {"Bi": 0.04}, "moment_within_spheres_of_topmost_atoms_μB": {"Fe": 2.88}, "their_moment_within_spheres_in_the_crystal_μB": {"Fe": 3.42}}, "ground_state": {"method": "r²SCAN", "program": "dft", "energy_above_hull_meV_per_atom": 43, "magnetic_order": "antiferromagnetic"}, "notes_on_the_results": {"notes": ["The slab has a gap of 0.11 eV, at whose middle the Fermi level is taken.", "The atoms of so soft a crystal can stay where the learned potential left them, with forces under the limit, so the outer atoms' moves are unsure.", "In r²SCAN+U (U = 2.5 eV on Fe) the crystal has a gap of 0.13 eV. Here it's relaxed and cut without the U, which our slabs keep only for closed shells, or for magnets with a clear gap. The slab's d or f electrons may still have settled in other orbitals than the crystal's, which isn't checked directly."]}, "run_times": {"this_property": ["The learned potential PET-OMat, first guess at the structure, which DFT may not use (38 atoms): 14 s on 4 vCPUs (AMD EPYC).", "The learned potential PET-OMat, screening and relaxations of candidate slabs, 4 runs: from 92 s (at most 96 atoms, 1 face) to 4.5 min (at most 148 atoms, 2 faces) on 16 vCPUs (AMD EPYC), summing to 12 min.", "r²SCAN relaxation in a fixed cell, 3 runs (spin-polarised, cell with vacuum): from 3.3 min (76 atoms, 18 k-points, 10 steps) to 13 min (76 atoms, 18 k-points, 11 steps) on 16 vCPUs (AMD EPYC), summing to 24 min.", "r²SCAN single point, 6 runs (spin-polarised): from 1.9 min (76 atoms, 36 k-points, cell with vacuum) to 6.3 min (114 atoms, 28 k-points, cell with vacuum) on 16 vCPUs (AMD EPYC), summing to 23 min.", "r²SCAN single point with band energies (114 atoms, 28 k-points, bands at 17 k-points, spin-polarised, cell with vacuum): 8.2 min on 16 vCPUs (AMD EPYC).", "Together these used 18 vCPU-hours.", "These runs were for 3 cuts of its faces together."]}}